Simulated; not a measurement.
{"formula": "BaZrO3", "space_group": "I4/mcm", "property": "electronic permittivity and Born charges", "method": {"name": "HSE06 perturbation theory, with the ions held, on the structure from r²SCAN", "program": "dft", "known_error": "In our tests of HSE06 on 19 crystals without moments, the electronic permittivity was typically 2% from the measured one, and at worst 35% too low."}, "notes": ["The indices and the reflectance, at normal incidence, hold well below the gap and above the vibrations, and the polarisability is by Clausius and Mossotti's relation. A single permittivity is a mean over directions, and the single index and the reflectance follow from the mean electronic permittivity. The principal indices are listed lowest first, and the birefringence is their spread.", "Tensors have x along a and y in the plane of a and b, and a Born tensor is that of the atom at its site's listed position, with a row for each direction of the field. An element's sites are numbered in the structure's order.", "The structure's stability wasn't tested in HSE06.", "The remaining notes are on the crystal's structure and ground state.", "The gap in r²SCAN is typically 20 to 30% too narrow, by our tests."], "structure": {"cell": {"a": 5.945, "c": 8.412}, "sites": [["Ba", "4b", 0, 0.5, 0.25], ["Zr", "4c", 0, 0, 0], ["O", "4a", 0, 0, 0.25], ["O", "8h", 0.2428, 0.7428, 0]], "relaxed_in": "r²SCAN", "starting_structure": "a calculated one from the Materials Project"}, "values": {"electronic_permittivity": 4.24, "refractive_index": 2.06, "principal_refractive_indices": [2.059, 2.059, 2.06], "birefringence": 0.001, "reflectance_below_the_gap": 0.12, "electronic_polarisability_Å3_per_formula_unit": 9.22, "electronic_permittivity_tensor": [[4.24, 0, 0], [0, 4.24, 0], [0, 0, 4.24]], "born_charges_e": [{"site": "Ba", "mean": 2.72}, {"site": "Zr", "mean": 5.88, "tensor": [[5.88, -0.04, 0], [0.04, 5.88, 0], [0, 0, 5.88]]}, {"site": "O1", "mean": -2.87, "tensor": [[-1.98, 0, 0], [0, -1.98, 0], [0, 0, -4.64]]}, {"site": "O2", "mean": -2.87, "tensor": [[-3.31, 1.33, 0], [1.33, -3.31, 0], [0, 0, -1.98]]}]}, "measured": ["Measured on BaZrO3 (Pm-3m): electronic permittivity 4."], "ground_state": {"method": "r²SCAN", "program": "dft", "energy_above_hull_meV_per_atom": 0, "magnetic_order": "none"}, "run_times": {"this_property": ["HSE06 single point (10 atoms, 16 k-points): 12 s on 16 vCPUs (AMD EPYC).", "HSE06 DFPT permittivity and Born charges with their ground state (10 atoms, 16 k-points): 74 s on 16 vCPUs (Intel Xeon).", "HSE06 DFPT permittivity and Born charges with their ground state (10 atoms, 75 k-points, 144-point k-mesh for the field's response in a reduced basis, 2×2×2 k-mesh for the exact exchange in that response): 15 min on 32 vCPUs (AMD EPYC).", "Together these used 8.5 vCPU-hours."]}}